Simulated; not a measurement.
{"formula": "KBeF3", "space_group": "P2_12_12_1", "property": "spin–orbit splittings at the band edges", "method": {"name": "r²SCAN with spin–orbit coupling", "program": "dft", "known_error": "In our tests on 11 semiconductors with no atom heavier than tellurium, r²SCAN's split-off energies were typically 5% under the measured ones (in Carrier and Wei, arXiv:cond-mat/0403409), while its gaps are usually too narrow, and its spin splittings have had only one test against measurement (Sakano et al., arXiv:1205.3005)."}, "notes": ["The bands, and so the gap, were made self-consistent with spin–orbit coupling, with no atom moved.", "Coordinates of k are in the reciprocal axes of the conventional cell.", "The remaining notes are on the crystal's structure and ground state.", "The gap of a halide in r²SCAN is typically 25 to 35% too narrow, by our tests."], "structure": {"cell": {"a": 4.463, "b": 5.442, "c": 11.956}, "sites": [["K", "4a", 0.2252, 0.1843, 0.3593], ["Be", "4a", 0.1607, 0.7976, 0.5711], ["F", "4a", 0.1892, 0.2834, 0.9558], ["F", "4a", 0.2318, 0.6146, 0.6621], ["F", "4a", 0.2346, 0.0641, 0.5939]], "relaxed_in": "r²SCAN", "starting_structure": "a calculated one from the Materials Project"}, "values": {"r²SCAN_gap_without_the_coupling_eV": 8.03, "r²SCAN_gap_with_the_coupling_eV": 8.03, "valence_top_at": "near k = (0.42, 0, 0)", "conduction_bottom_at": "Γ", "valence_spin_splitting_meV": 0, "conduction_spin_splitting_meV": 0, "conduction_spin_splitting_coefficient_α_eV_Å": "under 0.05"}, "ground_state": {"method": "r²SCAN", "program": "dft", "energy_above_hull_meV_per_atom": 0, "magnetic_order": "none"}, "notes_on_the_results": {"notes": ["Without the coupling, neither edge is a threefold level that lies clear of the other bands, so no split-off energy is given.", "Spins at the valence edge: the band's two branches lie within 1 meV of each other. The edge lies 0.117 Å⁻¹ from the zone-boundary point k = (0.5, 0, 0), where time reversal makes them meet, and 3.6 meV higher than the band there. That is more than the splitting, so the edge has been moved by something else, and no linear coefficient describes it.", "Spins at the conduction edge: the band's two branches lie within 1 meV of each other. Near Γ they have no splitting that is linear in k, or one with a coefficient under 0.05 eV Å."]}, "run_times": {"this_property": ["r²SCAN+SOC single point with band energies (20 atoms, 40 k-points, with a search for the band edges over many further k-points): 37 s on 16 vCPUs (AMD EPYC)."]}}